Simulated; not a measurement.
{"step": "cyclo[CH2CH2CH2CH2CH2]* → cyclo[CH2CH2CH2CH2CH]* + H*", "face": "β-Mo₂N(001)", "about": "Part of a network of reactions for the thermal atomic layer deposition of Mo2N on itself. The slab was cut from the crystal at rev-vdW-DF2's lattice (a = 4.244, c = 7.987 Å), and is 10.3 Å thick, with its lowest 67% of atoms held and Mo and N outermost. In rev-vdW-DF2 it had the lowest surface energy of 12 endings with the film's own formula, of 8 low-index faces that aren't polar, each in its smallest cell. In rev-vdW-DF2's tests of this slab with Cl, CO and an adatom, a finer k-mesh than the energies' moved an energy of adsorption by up to 0.03 eV (1.3%), a wider cell (where the site was the same) by 0.01 eV (0.4%), and more held layers by 0.01 eV (0.6%), where the percentages are of those energies' mean size. In rev-vdW-DF2 3.5% of the bulk crystal's phonon modes are imaginary, down to 125i cm⁻¹, so it may distort, though this slab didn't. By that functional's static energies this ending would take up more N wherever the film is stable, so a lone fragment here binds to a face that would probably be partly covered. Vibrations are taken on a rigid slab, so by the reduced mass the stretch of a bond to one of its N, other than H's, can be a quarter or more too low. The film is taken to be this form of the crystal, though it may grow in another, or be amorphous.", "method": "Plane-wave PAW DFT in our DFT code. rev-vdW-DF2 made the structures and vibrations, from starts that learned potentials proposed, and r²SCAN+rVV10, optB88-vdW and RPBE are single points on those structures. optB88-vdW is close kin to rev-vdW-DF2, so their agreement shows little, and RPBE has no dispersion, so it binds large fragments too weakly. A star marks what is adsorbed. Each fragment is alone in its cell on a clean face, where a film that grows is crowded and rough. Energies are electronic, with no zero-point energy unless they say so. The slab is Mo72N36, with its lowest 72 atoms held, in a cell of 1.08 nm² by 27.5 Å, with a dipole correction. Its k-mesh is 2×2 shifted for structures and 3×3 shifted for energies, which are extrapolated from a Gaussian smearing of 0.2 eV. Each energy had a search for lower electronic states. rev-vdW-DF2's also tested for a magnet, and the other methods have spin only where it found one. Wavenumbers are with the slab held still, so by the reduced mass the stretch of a bond to one of its atoms is too low, by up to about half where that atom is much the lighter. Reactants and products are each at their lowest found, and apart, from runs that aren't among those timed here. Free molecules and solids were relaxed in rev-vdW-DF2 too, in cells and meshes of their own, and each method has one cutoff for them and the slab. Atoms count as bonded within 1.22 times the sum of their covalent radii plus 0.1 Å, and hollows of different stacking aren't told apart.", "search": "The learned potential PET-MAD began 18 scans and 40 guesses with the bonds half made, and refined the lowest, which it also tried at 24 other places. Another learned potential climbed from 32 copies of the lowest tops. DFT tried 4 of the lowest paths, and a lower one may exist. Moves between sites and conformers are taken to be faster than the step. One calculator jumped between all these structures, which is the likely cause of any warning on its trajectory's energy.", "known_errors": ["Against 15 barriers of small molecules on Ru, Rh, Ir and NiAl, derived from measurements (three are those of functionals that match molecular beams, one of them RPBE), the mean absolute error was 0.41 eV (46% of the mean size) in rev-vdW-DF2, 0.50 (55%) in r²SCAN+rVV10, 0.35 (39%) in optB88-vdW and 0.16 (18%) in RPBE. On average rev-vdW-DF2 put the 7 from the gas 0.56 eV (77%) too low, the 5 splittings on the surface 0.29 eV (31%) too low and the 3 recombinations 0.28 eV (22%) too high. In rev-vdW-DF2, 29 differences between them of over 0.2 eV (0.87 on average) were 58% off, and 86% had the right sign. So rev-vdW-DF2 missed our pass mark (0.2 eV and 25%, with differences under 50% off and 85% right in sign). RPBE met it. Trends between faces are barely tested. No measured case had a halogen, a precursor or a large ligand, or was on Mo or a silicide.", "A random 162 steps were searched again on PET-MAD alone, about three times as hard and from another seed. In rev-vdW-DF2 its top was over 0.1 eV lower (about 14% of a typical barrier) in 24, and that much higher in 11. Only 10 of the lower ones were converged saddles that lead to the products, and those were at most 0.5 eV lower.", "As a test of the program alone, VASP made r²SCAN+rVV10 single points on the same structures for 1099 steps of smaller fragments without spin. Its barriers differed from our DFT code's by a mean 0.004 eV (0.6% of their mean size), and by at most 0.03."], "outcome": "The top is a saddle that was converged on DFT's forces, with a negative curvature along its mode. DFT relaxations from its two sides gave the structures before and after it. Those could stop at 0.05 eV/Å, so either may be a shelf and no true minimum.", "top_above_the_reactants_eV": {"rev-vdW-DF2": 0.69, "r²SCAN+rVV10": 0.74, "optB88-vdW": 0.78, "RPBE": 0.91, "range": "0.22 eV, 28% of their mean size (0.09 eV without RPBE)"}, "top_above_the_free_molecule_eV": {"rev-vdW-DF2": 0.06, "r²SCAN+rVV10": -0.01, "optB88-vdW": 0.05, "RPBE": 1.24, "range": "1.25 eV, 368% of their mean size (0.07 eV without RPBE)", "signs": "too near zero to tell"}, "reaction_energy_eV": {"rev-vdW-DF2": -0.21, "r²SCAN+rVV10": -0.26, "optB88-vdW": -0.12, "RPBE": 0.2, "range": "0.46 eV, 233% of their mean size (0.14 eV without RPBE)", "signs": "differ, but only by RPBE's"}, "rates": {"about": "By transition-state theory, at kT/h over the highest in free energy of the top and the two sides, with no tunnelling, diffusion or count of equivalent paths. Where two fragments meet, a constant is per site, and is to be multiplied by both coverages. The adsorbate's atoms vibrate harmonically on a rigid slab, with imaginary modes and those under 50 cm⁻¹ raised to that, which understates the entropy of what is loosely bound.", "°C": [200, 300, 400], "forward": {"rev-vdW-DF2_zero_point_change_to_the_top_eV": -0.16, "rev-vdW-DF2_prefactor_over_the_top_at_300_°C_per_s": "2.5e+12", "log10_rate_constant_per_s": {"rev-vdW-DF2": [6.7, 7.7, 8.5], "r²SCAN+rVV10": [6.2, 7.3, 8.1], "optB88-vdW": [5.7, 6.9, 7.8], "RPBE": [4.3, 5.8, 6.8], "range": [2.4, 1.9, 1.7], "range_without_RPBE": [1.0, 0.8, 0.7]}}, "backward": {"rev-vdW-DF2_zero_point_change_to_the_top_eV": 0.04, "rev-vdW-DF2_prefactor_over_the_top_at_300_°C_per_s": "5.6e+13", "log10_rate_constant_per_s": {"rev-vdW-DF2": [3.7, 5.5, 6.7], "r²SCAN+rVV10": [2.6, 4.6, 6.0], "optB88-vdW": [3.7, 5.5, 6.8], "RPBE": [5.7, 7.1, 8.2], "range": [3.1, 2.5, 2.2], "range_without_RPBE": [1.1, 0.9, 0.8]}}, "from_the_gas": {"about": "Of an ideal gas that is trapped at every collision, and then either leaves or takes this step, on 15 sites a nm².", "collisions_per_site_and_s_at_10_Pa": [9600.0, 8800.0, 8100.0], "log10_chance_per_collision": {"rev-vdW-DF2": [-2.9, -2.9, -2.9], "r²SCAN+rVV10": [-2.1, -2.3, -2.4], "optB88-vdW": [-2.8, -2.9, -2.9], "RPBE": [-15.4, -13.3, -11.8], "range": [13.3, 11.0, 9.4], "range_without_RPBE": [0.8, 0.6, 0.5]}}}, "in_rev-vdW-DF2": {"apart": {"cyclo[CH2CH2CH2CH2CH2]*": "no bond to the slab", "cyclo[CH2CH2CH2CH2CH]*": "C to 1 Mo; H to 1 Mo (×2)", "H*": "H to 4 Mo"}, "along_the_path": {"before": {"eV_against_the_top_on_the_structures_mesh": -0.61, "parting_C13–H14_Å": 1.13, "bonded": "H to 1 Mo"}, "top": {"eV_against_the_top_on_the_structures_mesh": 0.0, "parting_C13–H14_Å": 1.56, "bonded": "C to 1 Mo; H to 1 Mo"}, "after": {"eV_against_the_top_on_the_structures_mesh": -0.79, "parting_C13–H14_Å": 2.66, "bonded": "H to 1 Mo (×2); C to 1 Mo; H to 5 Mo"}}, "at_the_top": {"bonds_to_the_slab_Å": {"C13–Mo(s)": [2.4], "H14–Mo(s)": [1.77]}, "own_bonds_Å": {"C1–C4": 1.53, "C4–C7": 1.53, "C7–C10": 1.54, "C1–C13": 1.54, "C10–C13": 1.53}, "bader_charge_e": -0.39, "bader_charges_e": {"C1": 0.04, "C4": 0.04, "C7": 0.04, "C10": 0.04, "C13": -0.21}, "work_function_eV": {"clean": 4.15, "with_it": 3.69}, "d_band_centre_of_the_bonded_atoms_when_clean_eV": -0.35, "largest_move_of_a_slab_atom_Å": 0.16, "wavenumbers_cm-1": "977i 40 56 69 106 130 208 256 375 537 593 626 791 797 834 871 893 910 934 984 1012 1046 1102 1137 1171 1188 1233 1250 1271 1282 1291 1362 1404 1420 1439 1696 2545 2677 2840 2936 2944 2966 2988 2995 2997", "structure_Å": "C1 0.00 0.00 2.76; H2 -0.77 -0.35 2.02; H3 0.01 -0.79 3.53; C4 -0.38 1.36 3.36; H5 -0.80 2.01 2.56; H6 -1.14 1.30 4.15; C7 0.96 1.94 3.82; H8 1.27 1.46 4.77; H9 0.94 3.03 3.99; C10 1.93 1.53 2.70; H11 1.88 2.35 1.91; H12 2.99 1.49 2.99; C13 1.40 0.21 2.14; H14 0.76 0.78 0.84; H15 2.07 -0.63 2.38; Mo(s) 1.81 -0.21 -0.18"}}, "notes": ["In RPBE the reactant lies above the free molecule at this structure, so that method's rates here mean little.", "No barrier was sought between the gas and its adsorbed state."], "run_times": ["a search for a fragment's poses with the learned potential PET-MAD (123 atoms): 1,080 s on 16 vCPUs (Intel Xeon).", "a search for a step's saddles with the learned potential PET-MAD (123 atoms): 476 s on 16 vCPUs (AMD EPYC).", "rev-vdW-DF2 search for a saddle and its ends in our DFT code, with the learned potential PET-MAD choosing the steps, 2 runs (123 atoms): 908 to 3,698 s each on 16 vCPUs (AMD EPYC, Intel Xeon).", "rev-vdW-DF2 relaxation of a slab in our DFT code (108 atoms): 56 s on 16 vCPUs (AMD EPYC).", "rev-vdW-DF2 single point on a slab in our DFT code, with a search for lower electronic states, 3 runs (108 to 123 atoms): 31 to 1,487 s each on 16 vCPUs (AMD EPYC, Intel Xeon).", "r²SCAN+rVV10 single point on a slab in our DFT code, with a search for lower electronic states, 2 runs (108 to 123 atoms): 227 to 249 s each on 16 vCPUs (AMD EPYC).", "optB88-vdW single point on a slab in our DFT code, with a search for lower electronic states, 2 runs (108 to 123 atoms): 95 to 128 s each on 16 vCPUs (Intel Xeon).", "RPBE single point on a slab in our DFT code, with a search for lower electronic states, 2 runs (108 to 123 atoms): 77 to 122 s each on 16 vCPUs (AMD EPYC, Intel Xeon).", "searches for saddles and their ends with a learned potential, and not DFT (123 atoms): 26 s on one shared H100.", "rev-vdW-DF2 force constants of an adsorbate by finite differences in our DFT code, 3 runs (123 atoms): 799 to 1,078 s each on 16 vCPUs (AMD EPYC, Intel Xeon)."]}